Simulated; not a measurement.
{"formula": "Zn3GaAl", "space_group": "C2/m", "property": "optical response and colour of a metal", "method": {"name": "r²SCAN", "program": "dft", "known_error": "In our tests on 21 metals, its reflectance near 633 nm missed the measured one by 4 percentage points in the median, but by 19 to 28 in copper, TiN and AuAl₂, and in an earlier test by 38 in VN."}, "notes": ["The spectrum is that of independent particles, without local fields or spin–orbit coupling. The free electrons' damping isn't calculated, but taken as 0.1 eV. The transitions between bands are smeared by 0.1 eV, and their lifetimes, which would smooth peaks and dips, are left out.", "A reflectance is a flat surface's at normal incidence, and the colour is that of its mirror reflection in daylight. They and ε are means over polarisations. The film is free-standing and has that mean ε, and the sunlight is AM1.5G. The sphere is far smaller than the wavelength, and a value for a range is a mean over photon energy.", "The lowest plasmon is taken as the first energy at which ε₁ rises through zero with an ε₂ under 2, or under 5 if that zero is sharp. The strongest peak of energy loss can lie far higher. Over 8 eV ε₁ often grazes zero, so the plasmon can be many eV wide, and another zero could have counted. Its energy hasn't been tested against measurement."], "values": {"unscreened_plasma_energy_of_free_electrons_eV": 6.99, "least_unscreened_plasma_energy_over_polarisations_eV": 6.77, "polarisation_of_plasmon_and_onset": "none, as they are those of the mean ε", "lowest_plasmon_eV": 13.46, "interband_onset_eV": null, "reflectance_percent": {"450 nm": 85, "550 nm": 83, "633 nm": 83, "650 nm": 82}, "permittivity_at_633_nm": {"ε1": -39, "ε2": 34}, "interband_ε2": {"0.5 eV": 127, "0.75 eV": 119, "1 eV": 106, "1.25 eV": 80, "1.5 eV": 56, "2 eV": 32, "3 eV": 9.4, "5 eV": 2.0}, "plasmonic_quality_−ε1/ε2_at_633_nm": 1.1, "colour_CIELAB": {"L*": 93, "a*": 0, "b*": -1, "C*": 1}, "sunlight_absorbed_by_an_opaque_piece_percent": 17, "daylight_through_a_10_nm_film_percent": 9, "width_of_hyperbolic_range_eV": 0.0, "absorption_of_a_small_sphere_in_water_um2_per_um3": {"400 to 700 nm": 4.8, "700 to 1350 nm": 1.5}, "mean_interband_ε2_from_800_to_2500_nm": 97}, "structure": {"cell": {"a": 12.319, "b": 10.205, "c": 2.626, "beta": 89.33}, "sites": [["Zn", "4i", 0.1773, 0, 0.3011], ["Zn", "8j", 0.1677, 0.2936, 0.2601], ["Ga", "4g", 0, 0.1409, 0], ["Al", "4i", 0.4033, 0, 0.2445]], "relaxed_in": "r²SCAN", "starting_structure": "a calculated one from the Alexandria database"}, "ground_state": {"method": "r²SCAN", "program": "dft", "energy_above_hull_meV_per_atom": 113, "magnetic_order": "none"}, "notes_on_the_results": {"notes": ["The free electrons' plasma energy is 6.99 eV (7.4 at 28° from a, 6.8 along b and 6.8 at 27° from c). With the transitions between bands, the lowest plasmon lies at 13.46 eV, where the mean ε₁ rises through zero and ε₂, with the free electrons' part, is 0.40.", "The mean ε₂ of the transitions between bands is already over 1 at 0.3 eV, the lowest energy that is looked at, so no onset is given. A clear window, in which it stays under 1 just above the plasmon, is looked for only where the plasmon lies under 5 eV.", "At 633 nm, depending on the polarisation, the reflectance runs from 81 to 86%, a contrast of 5 points.", "The absorption of a small sphere of it in water has no strong, clear peak between 0.5 and 5 eV, but rises to 58 μm² per μm³ by 5 eV. The sphere's plasmon needs ε₁ near −3.5 and a small ε₂.", "The remaining notes are on the crystal's structure and ground state.", "Another structure of this formula, one from Alexandria in space group P6_3mc, lies 52 meV per atom below the crystal."]}, "run_times": {"this_property": ["r²SCAN single point with independent-particle optics (10 atoms, 384 k-points, 192-point k-mesh for the optics, 104 bands, k·p interpolation between the k-points): 57 s on 16 vCPUs (Intel Xeon)."]}}